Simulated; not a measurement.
{"title": "SiH₃Cl(g) → SiH₃* + Cl*, at two top atoms that face each other across a trough (bare Si and bare Si) on otherwise H-covered Si(110)", "sort": "dissociative adsorption", "process": "epitaxy on Si from the vapour, or its doping, pretreatment or contamination", "equation": "SiH₃Cl(g) → SiH₃* + Cl*", "surface": "H-covered Si(110): unreconstructed. Each dangling bond bears H, except at the reacting site. The site is two top atoms that face each other across a trough (Si and Si), which are bare. What it costs to uncover a site isn't counted. In the equation, * marks a group on the surface.", "molecules": ["chlorosilane"], "series": [{"series": "dissociative adsorption, as the site changes (reaction: SiH₃Cl(g) → SiH₃* + Cl*; crystal: Si; face: (110); cover of the other sites: H)", "what_changes": "the site", "here": "at two top atoms that face each other across a trough (bare Si and bare Si)"}, {"series": "dissociative adsorption, as the reaction changes (crystal: Si; face: (110); cover of the other sites: H; at two top atoms that face each other across a trough (bare Si and bare Si))", "what_changes": "the reaction", "here": "SiH₃Cl(g) → SiH₃* + Cl*"}], "method": {"slab": "The slab has 5 atomic layers, and was built at the bulk's r²SCAN+rVV10 lattice constants. Its lowest layer is held, as is the underside's ending of H. The top's reconstruction and cover were chosen, and weren't tested against others. For this record DFT relaxed all but the 24 held atoms of the slab's 82 (Si₆₀H₂₂), in a periodic cell of 11.53 by 10.87 Å at 90° (1.25 nm²) that is 27.5 Å high.", "dft": "Plane-wave PAW DFT in our DFT code, with a cutoff of 510 eV (around which the plane waves fade out), a 2×2 mesh of k-points shifted from Γ by 0.5 and 0.5 of a step, Gaussian smearing of 0.02 eV and a dipole correction. Each gas is one molecule in a box, at the same cutoff. Structures were converged on r²SCAN+rVV10's own forces, to 0.03 eV/Å unless a doubt says otherwise, by our optimiser, in which a learned potential only chooses the next point. Each energy is then a single point with a search for lower electronic states, magnetic ones included. The values in HSE06-D3(BJ), rev-vdW-DF2 and RPBE are such single points on r²SCAN+rVV10's structures, and not those methods' own minima or saddles. RPBE has no dispersion term, so can put a state that dispersion binds, as it does a large adsorbed molecule, far too high.", "search": "Paths were searched with the potential PET-MAD (PET-MAD-S 1.6, learned from r²SCAN without spin), with D3(BJ) added. From 2 choices of reacting atoms it relaxed 100 poses with the bonds half made, tried to climb from 6 of them to saddles, and drove the bonds from 10 other starts, and found 8 paths, repeats included. One of the lowest paths was then tried in DFT. Each saddle has a negative curvature in DFT, and was followed down on both sides. A lower path, or another reaction altogether, may exist. Any barrier between the gas and the path's start wasn't searched for in DFT.", "zero_point_terms": "They are harmonic, from the vibrations of 17 atoms at and around the reacting bonds, with all the others held. Each is for r²SCAN+rVV10's own states, and needn't suit a method whose value is between others."}, "known_errors": ["This sort of step missed our check against measurements. Against 3 measured activation energies of hydrides' and HCl's sticking on Si(001) and Ge(001), with zero-point terms added and the lowest of our mechanisms for each, r²SCAN+rVV10 was off by 0.33 eV on average (98% of their mean size), and too low in each. On the same structures the error was 0.26 eV (77%) in HSE06-D3(BJ), 0.21 eV (62%) in rev-vdW-DF2, 0.19 eV (57%) in RPBE. An apparent activation energy of sticking is only a rough measure of the saddle's energy from the gas.", "In 94 random steps of this kind, a second search with two to four times the tries found a path more than 0.1 eV lower, or one with no barrier, in 6, where barriers averaged 1.0 eV. Six slower ones hadn't ended, and neither search can find a mechanism that wasn't among its routes.", "On our structures, mostly of non-metals, VASP's single points repeated 133 of r²SCAN+rVV10's barriers to 0.008 eV on average (1% of their mean size), and 159 reaction energies to 0.012 eV (1%). A finer k-mesh moved such values by under 0.01 eV on average (under 1%), and by 0.17 eV at most.", "Energies are electronic ones, extrapolated to no smearing, with no zero-point, thermal or entropy terms and no spin–orbit coupling. They hold for this slab and coverage, and the slab's size wasn't varied for this case."], "reacting_bonds": {"site_and_mechanism": "SiH₃ goes to a surface Si atom and Cl to the other", "bonds_to_form": ["Si83–Si5", "Cl84–Si8"], "bonds_to_break": ["Si83–Cl84"]}, "outcome": "One saddle was found on the path.", "values": [{"quantity": "barrier"}, {"quantity": "saddle's energy from the gas"}, {"quantity": "reverse barrier"}, {"quantity": "largest rise"}, {"quantity": "adsorption energy", "definition": "The energy of the path's start less that of the reactants apart. It's negative where the gas binds, before it reacts. Only places near the reacting sites were searched.", "eV": {"r²SCAN+rVV10": -0.24, "HSE06-D3(BJ)": -0.37, "rev-vdW-DF2": -0.25, "RPBE": 0.15}, "agreement": "The slab's 3 methods with dispersion agree on the sign, and span 0.13 eV, or 54% of r²SCAN+rVV10's value. RPBE, without dispersion, has the opposite sign to r²SCAN+rVV10.", "zero_point_term_to_add_eV": {"r²SCAN+rVV10": 0.01}}, {"quantity": "reaction energy", "definition": "The energy of the path's end less that of the reactants apart. It's negative where the step releases energy. The product is the minimum in which this path ends, and may not be the lowest.", "eV": {"r²SCAN+rVV10": -2.34, "HSE06-D3(BJ)": -2.53, "rev-vdW-DF2": -2.35, "RPBE": -1.64}, "agreement": "The slab's 3 methods with dispersion agree on the sign, and span 0.19 eV, or 8% of r²SCAN+rVV10's value. RPBE, without dispersion, has the same sign as r²SCAN+rVV10.", "zero_point_term_to_add_eV": {"r²SCAN+rVV10": 0.04}}], "notes": ["HSE06-D3(BJ)'s values are less sure, since the program warned of the saddle (dispersion reference change)."], "states": {"about": "All of these are r²SCAN+rVV10's, unless a key names another method. An atom's number is its place in the cell, and a bonded neighbour is any atom within about 1.3 times the sum of the covalent radii, which at a saddle can be a mere contact. Energies count from the surface before the step, with any arriving gas far away. An imaginary wavenumber is from DFT's curvature along a direction that the optimiser's model gave, so its size is a lower limit. Stiff vibrations are the harmonic ones above 1300 cm⁻¹, of the atoms around the reacting bonds alone. Bader's charges are left out where their basins were doubtful, and on a slab with covalent bonds between like atoms, where their signs can mislead. Löwdin's are on another scale, and are too positive by the electrons that their orbitals miss, as their mean shows. Atoms' moments are Hirshfeld's. A slab's gap and edges are those of the whole thin slab at its k-points, surface states and underside included, so they aren't the material's own. Those points omit Γ, so they can overstate even the slab's gap, and serve only to compare states. Where a molecule has no bound empty level, its LUMO is a state of its box. The dipole is the whole cell's, and is positive where its positive end is on top.", "in_order": [{"state": "the surface before the step", "is": "a minimum", "stiff_vibrations_per_cm": [2148, 2149, 2152, 2157], "bonded_neighbours_Å": {"Si5": "Si2 2.33, Si17 2.33, Si3 2.33", "Si8": "Si11 2.33, Si20 2.33, Si10 2.33"}, "loewdin_charges_e": {"Si5": 0.02, "Si8": 0.02, "mean of all atoms": 0.04}, "moments_muB": {"cell": 0.0, "Si8": -0.57, "Si5": 0.57}, "gap_eV": {"r²SCAN+rVV10": 1.21, "HSE06-D3(BJ)": 1.55}, "band_edges_from_the_vacuum_eV": {"r²SCAN+rVV10": {"highest_filled": -5.09, "lowest_empty": -3.88}, "HSE06-D3(BJ)": {"highest_filled": -5.27, "lowest_empty": -3.73}}, "dipole_e_Å": -0.02}, {"state": "the arriving gas", "is": "a molecule of SiH₃Cl", "lengths_Å": {"Si83–Cl84": 2.05}, "stiff_vibrations_per_cm": [2246, 2255, 2256], "bonded_neighbours_Å": {"Si83": "H86 1.48, H85 1.48, H87 1.48, Cl84 2.05", "Cl84": "Si83 2.05"}, "loewdin_charges_e": {"Si83": 0.8, "Cl84": -0.26, "mean of all atoms": 0.06}, "homo_lumo_gap_eV": {"r²SCAN+rVV10": 7.31, "HSE06-D3(BJ)": 7.88}}, {"state": "the path's start", "is": "a minimum", "energy_eV": -0.24, "lengths_Å": {"Si83–Si5": 3.71, "Cl84–Si8": 3.81, "Si83–Cl84": 2.06}, "stiff_vibrations_per_cm": [2142, 2145, 2149, 2154, 2234, 2246, 2248], "bonded_neighbours_Å": {"Si5": "Si17 2.33, Si2 2.33, Si3 2.33", "Si8": "Si11 2.33, Si20 2.33, Si10 2.33", "Si83": "H85 1.48, H87 1.48, H86 1.48, Cl84 2.06", "Cl84": "Si83 2.06"}, "loewdin_charges_e": {"Si5": 0.01, "Si8": 0.02, "Si83": 0.76, "Cl84": -0.25, "mean of all atoms": 0.04}, "moments_muB": {"cell": 0.0, "Si8": -0.56, "Si5": 0.53}, "gap_eV": {"r²SCAN+rVV10": 1.14, "HSE06-D3(BJ)": 1.48}, "dipole_e_Å": 0.05}, {"state": "the saddle", "is": "a saddle", "energy_eV": 0.17, "lengths_Å": {"Si83–Si5": 2.88, "Cl84–Si8": 2.73, "Si83–Cl84": 2.2}, "angles_deg": {"Cl84–Si83–Si5": 74, "Si83–Cl84–Si8": 160}, "imaginary_wavenumber_per_cm": 358, "stiff_vibrations_per_cm": [2145, 2145, 2154, 2158, 2182, 2195, 2224], "bonded_neighbours_Å": {"Si5": "Si3 2.33, Si2 2.33, Si17 2.35, Si83 2.88", "Si8": "Si10 2.32, Si11 2.32, Si20 2.34", "Si83": "H85 1.48, H86 1.49, H87 1.49, Cl84 2.20, Si5 2.88", "Cl84": "Si83 2.20"}, "loewdin_charges_e": {"Si5": 0.03, "Si8": 0.1, "Si83": 0.6, "Cl84": -0.24, "mean of all atoms": 0.04}, "moments_muB": {"cell": 0.0, "Si8": -0.35, "Si5": 0.32}, "gap_eV": {"r²SCAN+rVV10": 0.68, "HSE06-D3(BJ)": 0.87}, "dipole_e_Å": -0.05}, {"state": "the path's end", "is": "a minimum", "energy_eV": -2.34, "lengths_Å": {"Si83–Si5": 2.36, "Cl84–Si8": 2.09, "Si83–Cl84": 3.33}, "stiff_vibrations_per_cm": [2143, 2151, 2156, 2159, 2191, 2219, 2247], "bonded_neighbours_Å": {"Si5": "Si3 2.34, Si2 2.35, Si83 2.36, Si17 2.37", "Si8": "Cl84 2.09, Si10 2.33, Si11 2.34, Si20 2.35", "Si83": "H85 1.48, H86 1.48, H87 1.49, Si5 2.36", "Cl84": "Si8 2.09"}, "loewdin_charges_e": {"Si5": -0.01, "Si8": 0.36, "Si83": 0.42, "Cl84": -0.24, "mean of all atoms": 0.04}, "gap_eV": {"r²SCAN+rVV10": 2.05, "HSE06-D3(BJ)": 2.49}, "dipole_e_Å": -0.13}]}, "structures": {"about": "Positions in Å of the reacting groups and the atoms that hold them, with the vacuum along +z. The slab is periodic in its plane, so two bonded atoms may be printed a cell apart. The minima and saddles are r²SCAN+rVV10's.", "the path's start": "Si2 3.84 1.38 14.89; Si3 7.69 1.38 14.88; Si5 5.77 2.68 14.81; Si8 3.84 6.83 14.82; Si10 1.92 8.14 14.89; Si11 5.77 8.13 14.90; Si17 5.77 4.09 12.96; Si20 3.84 5.43 12.96; Si83 6.16 3.33 18.44; Cl84 4.82 4.80 17.89; H85 7.43 3.54 17.72; H86 6.36 3.45 19.90; H87 5.58 2.01 18.11", "the saddle": "Si2 3.85 1.35 14.89; Si3 7.71 1.32 14.87; Si5 5.79 2.63 14.88; Si8 3.83 6.92 14.78; Si10 1.89 8.18 14.88; Si11 5.78 8.18 14.88; Si17 5.77 4.07 13.02; Si20 3.84 5.43 12.98; Si83 5.88 3.54 17.61; Cl84 4.60 4.98 16.54; H85 7.33 3.64 17.32; H86 5.66 4.18 18.93; H87 5.42 2.13 17.76", "the path's end": "Si2 3.85 1.34 14.87; Si3 7.69 1.32 14.84; Si5 5.78 2.67 14.95; Si8 3.83 6.89 14.83; Si10 1.89 8.20 14.85; Si11 5.78 8.18 14.86; Si17 5.77 4.08 13.05; Si20 3.84 5.43 12.99; Si83 5.89 3.31 17.22; Cl84 3.75 5.80 16.61; H85 6.50 4.63 17.51; H86 4.54 3.22 17.84; H87 6.74 2.26 17.83"}, "run_times": ["relaxations with the learned potential PET-MAD and D3(BJ) (82 atoms): 25 s on 8 vCPUs (AMD EPYC).", "r²SCAN+rVV10 relaxation in our DFT code, with the learned potential PET-MAD choosing the steps, 7 runs (82 to 87 atoms): 34 to 259 s each on 16 vCPUs (AMD EPYC).", "r²SCAN+rVV10 single point in our DFT code, with a search for lower electronic states, 10 runs (82 to 87 atoms): 121 to 227 s each on 16 vCPUs (AMD EPYC, Intel Xeon).", "search for the step's paths with the learned potential PET-MAD and D3(BJ) (87 atoms): 873 s on 16 vCPUs (Intel Xeon).", "r²SCAN+rVV10 relaxation of a molecule in our DFT code, with the learned potential PET-MAD choosing the steps (5 atoms): 15 s on 8 vCPUs (AMD EPYC).", "r²SCAN+rVV10 single point of a molecule in our DFT code, with a search for lower electronic states (5 atoms): 17 s on 8 vCPUs (AMD EPYC).", "r²SCAN+rVV10 search for saddles and their ends in our DFT code, with the learned potential PET-MAD choosing the steps (87 atoms): 7,269 s on 16 vCPUs (AMD EPYC).", "rev-vdW-DF2 single point of a molecule in our DFT code, with a search for lower electronic states (5 atoms): 19 s on 8 vCPUs (AMD EPYC).", "RPBE single point of a molecule in our DFT code, with a search for lower electronic states (5 atoms): 10 s on 8 vCPUs (AMD EPYC).", "HSE06-D3(BJ) single point of a molecule in our DFT code, with a search for lower electronic states (5 atoms): 18 s on 8 vCPUs (AMD EPYC).", "rev-vdW-DF2 single point in our DFT code, with a search for lower electronic states (82 atoms): 79 s on 16 vCPUs (AMD EPYC).", "RPBE single point in our DFT code, with a search for lower electronic states (82 atoms): 82 s on 16 vCPUs (AMD EPYC).", "HSE06-D3(BJ) single point in our DFT code, with a search for lower electronic states (82 atoms): 15 s on one H200.", "rev-vdW-DF2 single points on 3 structures in our DFT code, with a search for lower electronic states (87 atoms): 341 s on 16 vCPUs (AMD EPYC).", "RPBE single points on 3 structures in our DFT code, with a search for lower electronic states (87 atoms): 321 s on 16 vCPUs (Intel Xeon).", "HSE06-D3(BJ) single points on 3 structures in our DFT code, with a search for lower electronic states (87 atoms): 41 s on one H200.", "r²SCAN+rVV10 force constants by finite differences in our DFT code, 4 runs (82 to 87 atoms): 881 to 3,694 s each on 16 vCPUs (AMD EPYC, Intel Xeon).", "r²SCAN+rVV10 force constants by finite differences in our DFT code (5 atoms): 81 s on 8 vCPUs (AMD EPYC)."]}